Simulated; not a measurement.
{"formula": "Hf6NiGa2", "space_group": "P-62m", "property": "optical response and colour of a metal", "method": {"name": "r²SCAN", "program": "dft", "known_error": "In our tests on 21 metals, its reflectance near 633 nm missed the measured one by 4 percentage points in the median, but by 19 to 28 in copper, TiN and AuAl₂, and in an earlier test by 38 in VN."}, "notes": ["The spectrum is that of independent particles, without local fields or spin–orbit coupling. The free electrons' damping isn't calculated, but taken as 0.1 eV. The transitions between bands are smeared by 0.1 eV, and their lifetimes, which would smooth peaks and dips, are left out.", "A reflectance is a flat surface's at normal incidence, and the colour is that of its mirror reflection in daylight. They and ε are means over polarisations. The film is free-standing and has that mean ε, and the sunlight is AM1.5G. The sphere is far smaller than the wavelength, and a value for a range is a mean over photon energy. The dip is the lowest clear local minimum from 390 to 750 nm, and its place is only rough.", "The lowest plasmon is taken as the first energy at which ε₁ rises through zero with an ε₂ under 2, or under 5 if that zero is sharp. The strongest peak of energy loss can lie far higher. Over 8 eV ε₁ often grazes zero, so the plasmon can be many eV wide, and another zero could have counted. Its energy hasn't been tested against measurement."], "values": {"unscreened_plasma_energy_of_free_electrons_eV": 3.93, "least_unscreened_plasma_energy_over_polarisations_eV": 2.04, "polarisation_of_plasmon_and_onset": "along c", "lowest_plasmon_eV": 16.73, "interband_onset_eV": null, "reflectance_percent": {"450 nm": 51, "550 nm": 53, "633 nm": 51, "650 nm": 50}, "permittivity_at_633_nm": {"ε1": 5.6, "ε2": 21}, "dip_in_reflectance": {"wavelength_nm": 700, "reflectance_percent": 49}, "interband_ε2": {"0.5 eV": 47, "0.75 eV": 35, "1 eV": 24, "1.25 eV": 18, "1.5 eV": 18, "2 eV": 21, "3 eV": 14, "5 eV": 9.4}, "colour_CIELAB": {"L*": 78, "a*": -1, "b*": 0, "C*": 1}, "sunlight_absorbed_by_an_opaque_piece_percent": 45, "daylight_through_a_10_nm_film_percent": 22, "width_of_hyperbolic_range_eV": 0.0, "absorption_of_a_small_sphere_in_water_um2_per_um3": {"400 to 700 nm": 14, "700 to 1350 nm": 6.1}, "mean_interband_ε2_from_800_to_2500_nm": 27}, "structure": {"cell": {"a": 7.72, "c": 3.343}, "sites": [["Hf", "3f", 0.4018, 0, 0], ["Hf", "3g", 0.7475, 0, 0.5], ["Ni", "1a", 0, 0, 0], ["Ga", "2d", "1/3", "2/3", 0.5]], "relaxed_in": "r²SCAN", "starting_structure": "a calculated one from the Open Quantum Materials Database"}, "ground_state": {"method": "r²SCAN", "program": "dft", "energy_above_hull_meV_per_atom": 0, "magnetic_order": "none"}, "notes_on_the_results": {"notes": ["The free electrons' plasma energy is 3.93 eV (2.0 across c and 6.2 along c). The plasmon is given for light polarised along c, where the crystal conducts best. That polarisation's ε₁ first rises through zero at 1.73 eV, but with an ε₂ of 16 that is too damped to count as a plasmon. The lowest zero that is sharp, or has little loss, is the plasmon at 16.73 eV.", "For light polarised along c, the ε₂ of the transitions between bands is already over 1 at 0.3 eV, the lowest energy that is looked at, so no onset is given. A clear window, in which it stays under 1 just above the plasmon, is looked for only where the plasmon lies under 5 eV.", "Between 0.5 and 5 eV, a small sphere of it in water absorbs with its most prominent peak at 3.32 eV, where its cross-section for each volume is 37 μm² per μm³ and ε is −2.4 + 6.4i for the polarisation that absorbs most. By 5 eV that cross-section has risen further, to 46. The sphere's plasmon needs ε₁ near −3.5 and a small ε₂.", "From 0.91 eV to 1.73 eV, ε₁ is negative for one polarisation and positive for another, and that is the widest of several such stretches. But to count as hyperbolic it has to be larger in size than ε₂ in both, and no such range is 0.05 eV wide. Within that stretch it comes nearest at 1.42 eV, where ε is 6.4 + 20i across c and −4.8 + 15i along c."]}, "run_times": {"this_property": ["r²SCAN single point with independent-particle optics (9 atoms, 468 k-points, 86 empty bands): 43 min on 4 vCPUs (AMD EPYC)."]}}